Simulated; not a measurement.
{"formula": "Pd4Cu3Ag", "space_group": "P4/mmm", "property": "optical response and colour of a metal", "method": {"name": "r²SCAN", "program": "dft", "known_error": "In our tests on 21 metals, its reflectance near 633 nm missed the measured one by 4 percentage points in the median, but by 19 to 28 in copper, TiN and AuAl₂, and in an earlier test by 38 in VN."}, "notes": ["The spectrum is that of independent particles, without local fields or spin–orbit coupling. The free electrons' damping isn't calculated, but taken as 0.1 eV. The transitions between bands are smeared by 0.1 eV, and their lifetimes, which would smooth peaks and dips, are left out.", "A reflectance is a flat surface's at normal incidence, and the colour is that of its mirror reflection in daylight. They and ε are means over polarisations. The film is free-standing and has that mean ε, and the sunlight is AM1.5G. The sphere is far smaller than the wavelength, and a value for a range is a mean over photon energy.", "r²SCAN puts the filled d bands of Cu too high, so any transitions from them begin too low, in a true metal by some tenths of an eV.", "The lowest plasmon is taken as the first energy at which ε₁ rises through zero with an ε₂ under 2, or under 5 if that zero is sharp."], "caution": "The crystal's structure or ground state is in some doubt; see the notes after the results.", "structure": {"cell": {"a": 4.209, "c": 6.327}, "sites": [["Pd", "4i", 0, 0.5, 0.2347], ["Cu", "1a", 0, 0, 0], ["Cu", "1b", 0, 0, 0.5], ["Cu", "1c", 0.5, 0.5, 0], ["Ag", "1d", 0.5, 0.5, 0.5]], "relaxed_in": "r²SCAN", "starting_structure": "a calculated one from the Alexandria database"}, "values": {"unscreened_plasma_energy_of_free_electrons_eV": 5.64, "least_unscreened_plasma_energy_over_polarisations_eV": 5.31, "polarisation_of_plasmon_and_onset": "none, as they are those of the mean ε", "lowest_plasmon_eV": null, "interband_onset_eV": null, "reflectance_percent": {"450 nm": 55, "550 nm": 59, "633 nm": 62, "650 nm": 62}, "permittivity_at_633_nm": {"ε1": -7.7, "ε2": 18}, "interband_ε2": {"0.5 eV": 27, "0.75 eV": 24, "1 eV": 28, "1.25 eV": 26, "1.5 eV": 23, "2 eV": 17, "3 eV": 9.7, "5 eV": 5.4}, "plasmonic_quality_−ε1/ε2_at_633_nm": 0.42, "colour_CIELAB": {"L*": 81, "a*": 0, "b*": 4, "C*": 4}, "sunlight_absorbed_by_an_opaque_piece_percent": 37, "daylight_through_a_10_nm_film_percent": 27, "width_of_hyperbolic_range_eV": 0.0, "absorption_of_a_small_sphere_in_water_um2_per_um3": {"400 to 700 nm": 20, "700 to 1350 nm": 5.3}, "mean_interband_ε2_from_800_to_2500_nm": 25}, "ground_state": {"method": "r²SCAN", "program": "dft", "energy_above_hull_meV_per_atom": 41, "magnetic_order": "none"}, "notes_on_the_results": {"notes": ["The free electrons' plasma energy is 5.64 eV (5.8 across c and 5.3 along c). The mean ε₁ first rises through zero at 7.09 eV, but with an ε₂ of 2.3 that is too damped to count as a plasmon. With such a loss a zero counts only if its width is under a fifth of its energy, and this one's width is 3.21 eV. The mean ε has no plasmon up to 24 eV.", "The mean ε₂ of the transitions between bands is already over 1 at 0.3 eV, the lowest energy that is looked at, so no onset is given.", "The absorption of a small sphere of it in water has no strong, clear peak between 0.5 and 5 eV, but rises to 86 μm² per μm³ by 5 eV. The sphere's plasmon needs ε₁ near −3.5 and a small ε₂.", "The remaining notes are on the crystal's structure and ground state.", "The crystal's relaxation began in space group Pmma with 16 atoms in the primitive cell, and ended within 0.03 Å of the higher symmetry of space group P4/mmm.", "Started from a learned potential's guess instead, DFT relaxes the crystal into another form, with space group P4/mmm and 13.98 Å³ per atom, which is 4 meV per atom lower."]}, "run_times": {"this_property": ["r²SCAN single point with independent-particle optics (8 atoms, 500 k-points, 132 bands, k·p interpolation between the k-points): 8.8 min on 4 vCPUs (Intel Xeon)."]}}